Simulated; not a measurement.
{"formula": "Cs2K2RuO4", "space_group": "C2/m", "property": "Bader charges", "method": {"name": "r²SCAN, with Bader's analysis of the density", "program": "our DFT code", "known_error": "In our tests on over 100 crystals, our DFT code's and VASP's mean charges of an element differed by 0.01 e in the median, and by about 0.3 e at most, in perchlorates, where our DFT code's match a calculation with all the electrons."}, "notes": ["A Bader charge is not an oxidation state: in a salt it's usually smaller, and in an alloy it also counts how the atoms share the space.", "Our own script averages the atoms' charges, and gives any maximum of the density on a bond between two like atoms of a non-metal or metalloid to those atoms.", "The remaining notes are on the crystal's structure and ground state.", "r²SCAN can choose the wrong magnetic order, or give one to a crystal that really has none."], "caution": "The crystal's structure or ground state is in some doubt; see the notes after the results.", "structure": {"cell": {"a": 10.307, "b": 6.506, "c": 6.175, "beta": 110.62}, "sites": [["Cs", "4i", 0.3856, 0, 0.1748], ["K", "4i", 0.1993, 0, 0.583], ["Ru", "2a", 0, 0, 0], ["O", "8j", 0.1115, 0.2053, 0.196]], "relaxed_in": "r²SCAN", "starting_structure": "a calculated one, made by putting other elements into a structure from the Materials Project or the Crystallography Open Database and relaxing it with the learned potential PET-OMat"}, "values": {"mean_charges_e": {"Cs": 0.81, "K": 0.82, "Ru": 1.4, "O": -1.17}, "mean_basin_volumes_Å3": {"Cs": 33.7, "K": 20.4, "Ru": 19.7, "O": 16.5}}, "ground_state": {"method": "r²SCAN", "program": "our DFT code", "energy_above_hull_meV_per_atom": 7, "magnetic_order": "antiferromagnetic", "kind_of_order_is_decided_in_this_method": false}, "notes_on_the_results": {"notes": ["The remaining notes are on the crystal's structure and ground state.", "The magnetic order is undecided, since the lowest states are too close to rank with confidence.", "The gap depends on the order: in r²SCAN and on the same k-points, another state, with a net moment of 2.0 μB per formula unit, has a gap that is 0.12 eV narrower.", "Without a U, the gap in r²SCAN of a compound with moments on an open d shell can be several times too narrow.", "The ground state leaves out spin–orbit coupling, which is strong on Ru, and can change or remove the moments, and with them the order and any gap."]}, "run_times": {"this_property": ["Our DFT code, r²SCAN single point with Bader charges (18 atoms, 96 k-points, spin-polarised): 41 s on 16 vCPUs (AMD EPYC)."]}}